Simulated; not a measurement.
{"material": "amorphous Sc₀.₉Ti₀.₁O₁.₅₅ on GaN", "family": "amorphous insulators on GaN and silicon carbide", "design": {"channel": "GaN", "host": "Sc", "guest": "Ti", "share": 0.1, "nitrogen": 0}, "what": "one periodic stack of amorphous Sc₀.₉Ti₀.₁O₁.₅₅ and GaN(0001), with two interfaces", "formula": "Ga120Sc40Ti4H18N120O77", "method": "Quenched from the melt with the learned potential PET-MAD, and partly relaxed in r²SCAN with the channel's inner planes held. The barriers use this stack's line-up, HSE06 edges for the channel, and dielectric-dependent PBE0 edges for the vibrating glass. The channel is two mirrored halves, whose backs are capped with hydrogen and face each other across a gap.", "check_against_measurements": {"summary": "Barriers for holes were compared with 18 photoemission values from three groups, mostly of simple oxides on GaN. A change of insulator within one group's values was 0.63 eV off, against 1.03 eV for predicting no change, but among the metal oxides alone it was hardly better than predicting no change. Barriers for electrons failed the same check (1.6 eV off, no better than no change), and oxynitrides, the interface's own dipole and the other properties are unchecked.", "properties": {"barrier for holes": {"bar": "missed, with an error in a change of 0.63 eV, where 0.5 was allowed and predicting no change gives 1.03", "least_change_taken_as_resolved": "0.65 eV"}}, "failed": {"barrier for electrons": "an error in a change of 1.63 eV, against a bar of 0.50 and 1.60 for predicting no change"}}, "known_limit": "Against 12 measured cases on GaN and SiC, ten of this method's conduction edges were within about 0.8 eV, as often high as low. MgO's was about 3 eV too low, and that of an oxide of Al and Ti 1.5 eV too high. So a change in the barrier for electrons between insulators was no better than predicting none.", "caveats": ["By our own rule, a cell is partly crystallised if its cations' strongest Bragg peak is over half a perfect crystal's. Glassy ones have 0.15 to 0.4 of it, and some lie between.", "The hybrid's gaps of these glasses can miss those of real films by about 2 eV either way. Silica's is 9.9 eV against a measured 8.9 (Afanas'ev and Stesmans, 2000), and MgO's barriers on GaN are 2.3 eV for holes and 0.1 for electrons, against a measured 1.2 and 2.8 (Supardan and colleagues, 2019)."], "quench_ps": 13.8, "partly_crystallised": false, "strongest_bragg_peak_of_the_cations": 0.484, "barriers_ev": {"electrons": 1.586, "holes": 1.132}, "r2scan_gap_at_one_k_point_ev": 2.35, "largest_force_left_ev_angstrom": 0.841, "structure_from_learned_potential": {"lattice_angstrom": [[9.567, 5.524, 0.0], [-9.567, 5.524, 0.0], [0.0, 0.0, 46.615]], "sites_fractional": [["Ga", 0.0073, 0.4958, 0.6033], ["Ga", 0.1709, 0.8299, 0.6033], ["Ga", 0.0048, 0.9986, 0.6028], ["Ga", 0.1718, 0.3316, 0.602], ["Ga", 0.3355, 0.6603, 0.6023], ["Ga", 0.3369, 0.1614, 0.6028], ["Ga", 0.503, 0.4952, 0.6027], ["Ga", 0.6702, 0.8315, 0.6028], ["Ga", 0.5007, 0.992, 0.6028], ["Ga", 0.6682, 0.3264, 0.6035], ["Ga", 0.8346, 0.663, 0.5952], ["Ga", 0.8372, 0.1633, 0.6015], ["N", 0.1682, 0.6639, 0.5886], ["N", 0.3347, 0.995, 0.5884], ["N", 0.1703, 0.163, 0.5888], ["N", 0.3383, 0.4976, 0.5877], ["N", 0.5027, 0.8273, 0.5887], ["N", 0.5039, 0.3276, 0.5884], ["N", 0.6685, 0.6646, 0.5881], ["N", 0.8381, 0.9968, 0.5882], ["N", 0.6681, 0.1599, 0.5885], ["N", 0.837, 0.4956, 0.5896], ["N", 0.0037, 0.831, 0.589], ["N", 0.0035, 0.3297, 0.588], ["Ga", 0.167, 0.6665, 0.5467], ["Ga", 0.3339, 0.9998, 0.5466], ["Ga", 0.1676, 0.1667, 0.5466], ["Ga", 0.3339, 0.4999, 0.5463], ["Ga", 0.5001, 0.8326, 0.5466], ["Ga", 0.5003, 0.3322, 0.5467], ["Ga", 0.6648, 0.6665, 0.5457], ["Ga", 0.834, 0.9997, 0.5465], ["Ga", 0.6665, 0.1652, 0.5466], ["Ga", 0.8337, 0.4971, 0.546], ["Ga", 0.0025, 0.8351, 0.5458], ["Ga", 0.0007, 0.3327, 0.5463], ["N", 0.0, 0.5, 0.5325], ["N", 0.1667, 0.8333, 0.5325], ["N", 0.0, 0.0, 0.5325], ["N", 0.1667, 0.3333, 0.5325], ["N", 0.3333, 0.6667, 0.5325], ["N", 0.3333, 0.1667, 0.5325], ["N", 0.5, 0.5, 0.5325], ["N", 0.6667, 0.8333, 0.5325], ["N", 0.5, 0.0, 0.5325], ["N", 0.6667, 0.3333, 0.5325], ["N", 0.8333, 0.6667, 0.5325], ["N", 0.8333, 0.1667, 0.5325], ["Ga", 0.0, 0.5, 0.4905], ["Ga", 0.1667, 0.8333, 0.4905], ["Ga", 0.0, 0.0, 0.4905], ["Ga", 0.1667, 0.3333, 0.4905], ["Ga", 0.3333, 0.6667, 0.4905], ["Ga", 0.3333, 0.1667, 0.4905], ["Ga", 0.5, 0.5, 0.4905], ["Ga", 0.6667, 0.8333, 0.4905], ["Ga", 0.5, 0.0, 0.4905], ["Ga", 0.6667, 0.3333, 0.4905], ["Ga", 0.8333, 0.6667, 0.4905], ["Ga", 0.8333, 0.1667, 0.4905], ["N", 0.1667, 0.6667, 0.4767], ["N", 0.3333, 1.0, 0.4767], ["N", 0.1667, 0.1667, 0.4767], ["N", 0.3333, 0.5, 0.4767], ["N", 0.5, 0.8333, 0.4767], ["N", 0.5, 0.3333, 0.4767], ["N", 0.6667, 0.6667, 0.4767], ["N", 0.8333, 1.0, 0.4767], ["N", 0.6667, 0.1667, 0.4767], ["N", 0.8333, 0.5, 0.4767], ["N", 0.0, 0.8333, 0.4767], ["N", 1.0, 0.3333, 0.4767], ["Ga", 0.1667, 0.6667, 0.4348], ["Ga", 0.3333, 1.0, 0.4348], ["Ga", 0.1667, 0.1667, 0.4348], ["Ga", 0.3333, 0.5, 0.4348], ["Ga", 0.5, 0.8333, 0.4348], ["Ga", 0.5, 0.3333, 0.4348], ["Ga", 0.6667, 0.6667, 0.4348], ["Ga", 0.8333, 1.0, 0.4348], ["Ga", 0.6667, 0.1667, 0.4348], ["Ga", 0.8333, 0.5, 0.4348], ["Ga", 0.0, 0.8333, 0.4348], ["Ga", 1.0, 0.3333, 0.4348], ["N", 0.0, 0.5, 0.421], ["N", 0.1667, 0.8333, 0.421], ["N", 0.0, 0.0, 0.421], ["N", 0.1667, 0.3333, 0.421], ["N", 0.3333, 0.6667, 0.421], ["N", 0.3333, 0.1667, 0.421], ["N", 0.5, 0.5, 0.421], ["N", 0.6667, 0.8333, 0.421], ["N", 0.5, 0.0, 0.421], ["N", 0.6667, 0.3333, 0.421], ["N", 0.8333, 0.6667, 0.421], ["N", 0.8333, 0.1667, 0.421], ["Ga", 0.0, 0.5, 0.379], ["Ga", 0.1667, 0.8333, 0.379], ["Ga", 0.0, 0.0, 0.379], ["Ga", 0.1667, 0.3333, 0.379], ["Ga", 0.3333, 0.6667, 0.379], ["Ga", 0.3333, 0.1667, 0.379], ["Ga", 0.5, 0.5, 0.379], ["Ga", 0.6667, 0.8333, 0.379], ["Ga", 0.5, 0.0, 0.379], ["Ga", 0.6667, 0.3333, 0.379], ["Ga", 0.8333, 0.6667, 0.379], ["Ga", 0.8333, 0.1667, 0.379], ["N", 0.1667, 0.6667, 0.3653], ["N", 0.3333, 1.0, 0.3653], ["N", 0.1667, 0.1667, 0.3653], ["N", 0.3333, 0.5, 0.3653], ["N", 0.5, 0.8333, 0.3653], ["N", 0.5, 0.3333, 0.3653], ["N", 0.6667, 0.6667, 0.3653], ["N", 0.8333, 1.0, 0.3653], ["N", 0.6667, 0.1667, 0.3653], ["N", 0.8333, 0.5, 0.3653], ["N", 0.0, 0.8333, 0.3653], ["N", 1.0, 0.3333, 0.3653], ["H", 0.3333, 1.0, 0.3434], ["H", 0.1667, 0.1667, 0.3434], ["H", 0.3333, 0.5, 0.3434], ["H", 0.5, 0.8333, 0.3434], ["H", 0.6667, 0.6667, 0.3434], ["H", 0.6667, 0.1667, 0.3434], ["H", 0.8333, 0.5, 0.3434], ["H", 0.0, 0.8333, 0.3434], ["H", 1.0, 0.3333, 0.3434], ["Ga", 0.0007, 0.5016, 0.0002], ["Ga", 0.1664, 0.8356, 0.0007], ["Ga", 0.9999, 0.001, 0.0005], ["Ga", 0.1672, 0.3362, 0.9994], ["Ga", 0.3339, 0.6686, 0.0014], ["Ga", 0.3358, 0.1696, 0.0], ["Ga", 0.5008, 0.5016, 0.001], ["Ga", 0.6689, 0.836, 0.9998], ["Ga", 0.5014, 0.0011, 0.9998], ["Ga", 0.6662, 0.3334, 0.0005], ["Ga", 0.8356, 0.6698, 0.9996], ["Ga", 0.8341, 0.1679, 0.9996], ["N", 0.1665, 0.6686, 0.0138], ["N", 0.3343, 0.0012, 0.0136], ["N", 0.168, 0.1691, 0.0129], ["N", 0.3335, 0.5018, 0.0143], ["N", 0.5011, 0.8349, 0.014], ["N", 0.5018, 0.3351, 0.0143], ["N", 0.6686, 0.6691, 0.0133], ["N", 0.8344, 0.0029, 0.014], ["N", 0.6676, 0.1676, 0.0134], ["N", 0.8331, 0.5005, 0.0135], ["N", 0.0012, 0.8354, 0.0143], ["N", 0.9994, 0.3344, 0.0136], ["Ga", 0.1665, 0.6669, 0.0558], ["Ga", 0.3337, 0.0002, 0.0556], ["Ga", 0.167, 0.1671, 0.0553], ["Ga", 0.3332, 0.4999, 0.0559], ["Ga", 0.5005, 0.8338, 0.0557], ["Ga", 0.5004, 0.3334, 0.0559], ["Ga", 0.6673, 0.6673, 0.0555], ["Ga", 0.8335, 0.0005, 0.0557], ["Ga", 0.667, 0.1668, 0.0555], ["Ga", 0.8333, 0.5002, 0.0555], ["Ga", 0.0001, 0.8335, 0.0559], ["Ga", 0.9999, 0.3333, 0.0555], ["N", 0.0, 0.5, 0.0694], ["N", 0.1667, 0.8333, 0.0694], ["N", 0.0, 0.0, 0.0694], ["N", 0.1667, 0.3333, 0.0694], ["N", 0.3333, 0.6667, 0.0694], ["N", 0.3333, 0.1667, 0.0694], ["N", 0.5, 0.5, 0.0694], ["N", 0.6667, 0.8333, 0.0694], ["N", 0.5, 0.0, 0.0694], ["N", 0.6667, 0.3333, 0.0694], ["N", 0.8333, 0.6667, 0.0694], ["N", 0.8333, 0.1667, 0.0694], ["Ga", 0.0, 0.5, 0.1114], ["Ga", 0.1667, 0.8333, 0.1114], ["Ga", 0.0, 0.0, 0.1114], ["Ga", 0.1667, 0.3333, 0.1114], ["Ga", 0.3333, 0.6667, 0.1114], ["Ga", 0.3333, 0.1667, 0.1114], ["Ga", 0.5, 0.5, 0.1114], ["Ga", 0.6667, 0.8333, 0.1114], ["Ga", 0.5, 0.0, 0.1114], ["Ga", 0.6667, 0.3333, 0.1114], ["Ga", 0.8333, 0.6667, 0.1114], ["Ga", 0.8333, 0.1667, 0.1114], ["N", 0.1667, 0.6667, 0.1252], ["N", 0.3333, 1.0, 0.1252], ["N", 0.1667, 0.1667, 0.1252], ["N", 0.3333, 0.5, 0.1252], ["N", 0.5, 0.8333, 0.1252], ["N", 0.5, 0.3333, 0.1252], ["N", 0.6667, 0.6667, 0.1252], ["N", 0.8333, 1.0, 0.1252], ["N", 0.6667, 0.1667, 0.1252], ["N", 0.8333, 0.5, 0.1252], ["N", 0.0, 0.8333, 0.1252], ["N", 1.0, 0.3333, 0.1252], ["Ga", 0.1667, 0.6667, 0.1671], ["Ga", 0.3333, 1.0, 0.1671], ["Ga", 0.1667, 0.1667, 0.1671], ["Ga", 0.3333, 0.5, 0.1671], ["Ga", 0.5, 0.8333, 0.1671], ["Ga", 0.5, 0.3333, 0.1671], ["Ga", 0.6667, 0.6667, 0.1671], ["Ga", 0.8333, 1.0, 0.1671], ["Ga", 0.6667, 0.1667, 0.1671], ["Ga", 0.8333, 0.5, 0.1671], ["Ga", 0.0, 0.8333, 0.1671], ["Ga", 1.0, 0.3333, 0.1671], ["N", 0.0, 0.5, 0.1809], ["N", 0.1667, 0.8333, 0.1809], ["N", 0.0, 0.0, 0.1809], ["N", 0.1667, 0.3333, 0.1809], ["N", 0.3333, 0.6667, 0.1809], ["N", 0.3333, 0.1667, 0.1809], ["N", 0.5, 0.5, 0.1809], ["N", 0.6667, 0.8333, 0.1809], ["N", 0.5, 0.0, 0.1809], ["N", 0.6667, 0.3333, 0.1809], ["N", 0.8333, 0.6667, 0.1809], ["N", 0.8333, 0.1667, 0.1809], ["Ga", 0.0, 0.5, 0.2229], ["Ga", 0.1667, 0.8333, 0.2229], ["Ga", 0.0, 0.0, 0.2229], ["Ga", 0.1667, 0.3333, 0.2229], ["Ga", 0.3333, 0.6667, 0.2229], ["Ga", 0.3333, 0.1667, 0.2229], ["Ga", 0.5, 0.5, 0.2229], ["Ga", 0.6667, 0.8333, 0.2229], ["Ga", 0.5, 0.0, 0.2229], ["Ga", 0.6667, 0.3333, 0.2229], ["Ga", 0.8333, 0.6667, 0.2229], ["Ga", 0.8333, 0.1667, 0.2229], ["N", 0.1667, 0.6667, 0.2366], ["N", 0.3333, 1.0, 0.2366], ["N", 0.1667, 0.1667, 0.2366], ["N", 0.3333, 0.5, 0.2366], ["N", 0.5, 0.8333, 0.2366], ["N", 0.5, 0.3333, 0.2366], ["N", 0.6667, 0.6667, 0.2366], ["N", 0.8333, 1.0, 0.2366], ["N", 0.6667, 0.1667, 0.2366], ["N", 0.8333, 0.5, 0.2366], ["N", 0.0, 0.8333, 0.2366], ["N", 1.0, 0.3333, 0.2366], ["H", 0.3333, 1.0, 0.2585], ["H", 0.1667, 0.1667, 0.2585], ["H", 0.3333, 0.5, 0.2585], ["H", 0.5, 0.8333, 0.2585], ["H", 0.6667, 0.6667, 0.2585], ["H", 0.6667, 0.1667, 0.2585], ["H", 0.8333, 0.5, 0.2585], ["H", 0.0, 0.8333, 0.2585], ["H", 1.0, 0.3333, 0.2585], ["O", 0.1708, 0.835, 0.6434], ["Ti", 0.1761, 0.481, 0.6648], ["O", 0.3844, 0.5368, 0.8501], ["O", 0.9556, 0.8888, 0.7601], ["O", 0.334, 0.675, 0.961], ["O", 0.8425, 0.5525, 0.8583], ["Sc", 0.1685, 0.985, 0.6695], ["O", 0.8588, 0.6726, 0.9606], ["O", 0.6575, 0.9896, 0.911], ["O", 0.6692, 0.8558, 0.9607], ["Sc", 0.2069, 0.8346, 0.8235], ["O", 0.1716, 0.0042, 0.9133], ["Sc", 0.01, 0.5488, 0.8718], ["O", 0.1489, 0.6576, 0.7506], ["O", 0.8853, 0.6104, 0.7541], ["Sc", 0.8481, 0.3147, 0.6662], ["Sc", 0.0815, 0.8005, 0.7479], ["O", 0.7016, 0.8502, 0.6419], ["Sc", 0.0063, 0.3376, 0.9334], ["Sc", 0.8028, 0.6589, 0.887], ["Sc", 0.5046, 0.8306, 0.9376], ["O", 0.8244, 0.395, 0.8102], ["O", 0.5043, 0.2539, 0.8022], ["O", 0.3488, 0.9965, 0.6904], ["O", 0.9837, 0.6617, 0.9108], ["O", 0.0157, 0.4672, 0.6423], ["O", 0.7243, 0.8278, 0.7996], ["O", 0.3071, 0.4428, 0.6904], ["O", 0.6476, 0.5537, 0.805], ["Sc", 0.3478, 0.1936, 0.8333], ["O", 0.3525, 0.3554, 0.9121], ["O", 0.168, 0.8405, 0.9599], ["O", 0.3362, 0.1529, 0.643], ["O", 0.1743, 0.5263, 0.9139], ["Ti", 0.7946, 0.0104, 0.8118], ["O", 0.5001, 0.141, 0.9106], ["Sc", 0.1683, 0.677, 0.9365], ["Sc", 0.1271, 0.0706, 0.7834], ["Sc", 0.4893, 0.4811, 0.8796], ["O", 0.6185, 0.5494, 0.7473], ["O", 0.3598, 0.1742, 0.9608], ["O", 0.4303, 0.5841, 0.7894], ["Sc", 0.0547, 0.3051, 0.7727], ["O", 0.4653, 0.6601, 0.9091], ["Sc", 0.2871, 0.6388, 0.777], ["O", 0.8436, 0.8493, 0.9081], ["O", 0.999, 0.1716, 0.9137], ["O", 0.5168, 0.4848, 0.6407], ["Sc", 0.3121, 0.6415, 0.8759], ["Sc", 0.5235, 0.1452, 0.6657], ["O", 0.1951, 0.6306, 0.6901], ["Sc", 0.6473, 0.4271, 0.7198], ["Sc", 0.6775, 0.859, 0.8797], ["Sc", 0.0002, 0.8456, 0.9357], ["O", 0.062, 0.8663, 0.7063], ["O", 0.4999, 0.3001, 0.6911], ["Sc", 0.5016, 0.3437, 0.9377], ["O", 0.7867, 0.9922, 0.85], ["Sc", 0.1688, 0.1748, 0.8993], ["O", 0.2152, 0.2338, 0.8591], ["O", 0.6576, 0.6747, 0.8635], ["Sc", 0.3119, 0.8076, 0.6651], ["Sc", 0.4644, 0.4172, 0.7787], ["O", 0.979, 0.9808, 0.9612], ["Sc", 0.5662, 0.6686, 0.8214], ["Sc", 0.333, 0.011, 0.9365], ["Sc", 0.1973, 0.3783, 0.834], ["Sc", 0.8423, 0.0035, 0.9364], ["Sc", 0.3724, 0.3416, 0.6626], ["O", 0.19, 0.0084, 0.8172], ["O", 0.8357, 0.1707, 0.959], ["O", 0.082, 0.1757, 0.7462], ["Ti", 0.8462, 0.9968, 0.6581], ["O", 0.4936, 0.8277, 0.8631], ["O", 0.8277, 0.4176, 0.7062], ["O", 0.1653, 0.3593, 0.9605], ["O", 0.923, 0.3485, 0.7534], ["Ti", 0.2333, 0.3267, 0.7216], ["O", 0.6855, 0.1517, 0.6893], ["Sc", 0.8313, 0.5025, 0.9378], ["O", 0.4816, 0.4833, 0.9618], ["O", 0.1997, 0.1516, 0.6989], ["O", 0.4771, 0.9709, 0.6421], ["O", 0.6624, 0.5005, 0.9111], ["O", 0.2035, 0.4504, 0.744], ["O", 0.2697, 0.2847, 0.8006], ["O", 0.8544, 0.1558, 0.6416], ["O", 0.2019, 0.3517, 0.641], ["O", 0.4203, 0.0389, 0.8425], ["O", 0.6859, 0.3021, 0.642], ["O", 0.0049, 0.9923, 0.6435], ["Sc", 0.3675, 0.1371, 0.7232], ["O", 0.3577, 0.8395, 0.7966], ["Sc", 0.336, 0.5043, 0.9382], ["Sc", 0.0045, 0.9999, 0.7211], ["O", 0.5157, 0.3519, 0.8564], ["O", 0.8403, 0.3448, 0.915], ["O", 0.5835, 0.2394, 0.7399], ["O", 0.6756, 0.0668, 0.7991], ["O", 0.1156, 0.455, 0.8607], ["Sc", 0.7766, 0.691, 0.771], ["Sc", 0.4962, 0.057, 0.8011], ["Sc", 0.9613, 0.5245, 0.7842], ["O", 0.1884, 0.7251, 0.861], ["O", 0.3102, 0.6496, 0.6417], ["O", 0.1338, 0.4778, 0.7992], ["O", 0.0495, 0.7187, 0.7997], ["O", 0.8556, 0.9889, 0.6962], ["O", 0.9776, 0.1347, 0.801], ["Sc", 0.6836, 0.4188, 0.8281], ["O", 0.0043, 0.51, 0.9599], ["O", 0.3716, 0.3182, 0.7408], ["Sc", 0.7483, 0.2303, 0.7277], ["O", 0.0311, 0.3542, 0.6909], ["Sc", 0.4607, 0.9763, 0.8792], ["Sc", 0.6733, 0.1719, 0.9327], ["Sc", 0.0522, 0.5029, 0.7203], ["O", 0.239, 0.0144, 0.7552], ["O", 0.3408, 0.8424, 0.9134], ["O", 0.6663, 0.3334, 0.9595], ["O", 0.505, 0.0028, 0.9598]]}, "structure_after_r2scan": {"lattice_angstrom": [[9.567, 5.524, 0.0], [-9.567, 5.524, 0.0], [0.0, 0.0, 46.615]], "sites_fractional": [["Ga", 0.0026, 0.4963, 0.6038], ["Ga", 0.1677, 0.8315, 0.603], ["Ga", 0.0014, 0.0008, 0.6021], ["Ga", 0.1687, 0.3338, 0.602], ["Ga", 0.3318, 0.6622, 0.6026], ["Ga", 0.3343, 0.1638, 0.6029], ["Ga", 0.4999, 0.4964, 0.6025], ["Ga", 0.6659, 0.8317, 0.602], ["Ga", 0.4976, 0.9945, 0.6037], ["Ga", 0.6647, 0.3273, 0.6044], ["Ga", 0.8323, 0.6643, 0.5956], ["Ga", 0.8336, 0.1663, 0.6019], ["N", 0.1642, 0.6644, 0.5887], ["N", 0.3325, 0.9971, 0.5885], ["N", 0.168, 0.1655, 0.5887], ["N", 0.3355, 0.5, 0.5877], ["N", 0.4987, 0.8296, 0.5888], ["N", 0.5017, 0.3291, 0.5885], ["N", 0.6663, 0.6654, 0.5879], ["N", 0.8347, 0.9992, 0.5881], ["N", 0.6648, 0.1617, 0.5888], ["N", 0.8335, 0.4962, 0.5898], ["N", 0.0008, 0.8327, 0.5887], ["N", 0.0004, 0.3313, 0.5881], ["Ga", 0.1664, 0.6663, 0.5469], ["Ga", 0.3339, 0.0002, 0.5468], ["Ga", 0.1676, 0.1673, 0.5467], ["Ga", 0.3335, 0.5003, 0.5464], ["Ga", 0.4993, 0.8331, 0.5468], ["Ga", 0.5002, 0.3323, 0.5469], ["Ga", 0.6646, 0.6665, 0.5457], ["Ga", 0.8337, 0.0005, 0.5464], ["Ga", 0.6659, 0.1654, 0.547], ["Ga", 0.8333, 0.497, 0.5464], ["Ga", 0.0021, 0.8351, 0.5459], ["Ga", 0.0003, 0.3329, 0.5465], ["N", 0.0, 0.5, 0.5325], ["N", 0.1667, 0.8333, 0.5325], ["N", 0.0, 0.0, 0.5325], ["N", 0.1667, 0.3333, 0.5325], ["N", 0.3333, 0.6667, 0.5325], ["N", 0.3333, 0.1667, 0.5325], ["N", 0.5, 0.5, 0.5325], ["N", 0.6667, 0.8333, 0.5325], ["N", 0.5, 0.0, 0.5325], ["N", 0.6667, 0.3333, 0.5325], ["N", 0.8333, 0.6667, 0.5325], ["N", 0.8333, 0.1667, 0.5325], ["Ga", 0.0, 0.5, 0.4905], ["Ga", 0.1667, 0.8333, 0.4905], ["Ga", 0.0, 0.0, 0.4905], ["Ga", 0.1667, 0.3333, 0.4905], ["Ga", 0.3333, 0.6667, 0.4905], ["Ga", 0.3333, 0.1667, 0.4905], ["Ga", 0.5, 0.5, 0.4905], ["Ga", 0.6667, 0.8333, 0.4905], ["Ga", 0.5, 0.0, 0.4905], ["Ga", 0.6667, 0.3333, 0.4905], ["Ga", 0.8333, 0.6667, 0.4905], ["Ga", 0.8333, 0.1667, 0.4905], ["N", 0.1667, 0.6667, 0.4767], ["N", 0.3333, 1.0, 0.4767], ["N", 0.1667, 0.1667, 0.4767], ["N", 0.3333, 0.5, 0.4767], ["N", 0.5, 0.8333, 0.4767], ["N", 0.5, 0.3333, 0.4767], ["N", 0.6667, 0.6667, 0.4767], ["N", 0.8333, 1.0, 0.4767], ["N", 0.6667, 0.1667, 0.4767], ["N", 0.8333, 0.5, 0.4767], ["N", 0.0, 0.8333, 0.4767], ["N", 1.0, 0.3333, 0.4767], ["Ga", 0.1667, 0.6667, 0.4348], ["Ga", 0.3333, 1.0, 0.4348], ["Ga", 0.1667, 0.1667, 0.4348], ["Ga", 0.3333, 0.5, 0.4348], ["Ga", 0.5, 0.8333, 0.4348], ["Ga", 0.5, 0.3333, 0.4348], ["Ga", 0.6667, 0.6667, 0.4348], ["Ga", 0.8333, 1.0, 0.4348], ["Ga", 0.6667, 0.1667, 0.4348], ["Ga", 0.8333, 0.5, 0.4348], ["Ga", 0.0, 0.8333, 0.4348], ["Ga", 1.0, 0.3333, 0.4348], ["N", 0.0, 0.5, 0.421], ["N", 0.1667, 0.8333, 0.421], ["N", 0.0, 0.0, 0.421], ["N", 0.1667, 0.3333, 0.421], ["N", 0.3333, 0.6667, 0.421], ["N", 0.3333, 0.1667, 0.421], ["N", 0.5, 0.5, 0.421], ["N", 0.6667, 0.8333, 0.421], ["N", 0.5, 0.0, 0.421], ["N", 0.6667, 0.3333, 0.421], ["N", 0.8333, 0.6667, 0.421], ["N", 0.8333, 0.1667, 0.421], ["Ga", 0.0, 0.5, 0.379], ["Ga", 0.1667, 0.8333, 0.379], ["Ga", 0.0, 0.0, 0.379], ["Ga", 0.1667, 0.3333, 0.379], ["Ga", 0.3333, 0.6667, 0.379], ["Ga", 0.3333, 0.1667, 0.379], ["Ga", 0.5, 0.5, 0.379], ["Ga", 0.6667, 0.8333, 0.379], ["Ga", 0.5, 0.0, 0.379], ["Ga", 0.6667, 0.3333, 0.379], ["Ga", 0.8333, 0.6667, 0.379], ["Ga", 0.8333, 0.1667, 0.379], ["N", 0.1667, 0.6667, 0.3653], ["N", 0.3333, 1.0, 0.3653], ["N", 0.1667, 0.1667, 0.3653], ["N", 0.3333, 0.5, 0.3653], ["N", 0.5, 0.8333, 0.3653], ["N", 0.5, 0.3333, 0.3653], ["N", 0.6667, 0.6667, 0.3653], ["N", 0.8333, 1.0, 0.3653], ["N", 0.6667, 0.1667, 0.3653], ["N", 0.8333, 0.5, 0.3653], ["N", 0.0, 0.8333, 0.3653], ["N", 1.0, 0.3333, 0.3653], ["H", 0.3333, 1.0, 0.3434], ["H", 0.1667, 0.1667, 0.3434], ["H", 0.3333, 0.5, 0.3434], ["H", 0.5, 0.8333, 0.3434], ["H", 0.6667, 0.6667, 0.3434], ["H", 0.6667, 0.1667, 0.3434], ["H", 0.8333, 0.5, 0.3434], ["H", 0.0, 0.8333, 0.3434], ["H", 1.0, 0.3333, 0.3434], ["Ga", 0.9968, 0.5028, 0.9994], ["Ga", 0.164, 0.8386, 0.0002], ["Ga", 0.9981, 0.0027, 0.9997], ["Ga", 0.1645, 0.3381, 0.9993], ["Ga", 0.333, 0.6714, 0.0017], ["Ga", 0.3345, 0.1726, 0.9995], ["Ga", 0.499, 0.5037, 0.0005], ["Ga", 0.6671, 0.8383, 0.9993], ["Ga", 0.4996, 0.0037, 0.9993], ["Ga", 0.6644, 0.3371, 0.999], ["Ga", 0.8348, 0.6722, 0.998], ["Ga", 0.8323, 0.1705, 0.9991], ["N", 0.1639, 0.6704, 0.0132], ["N", 0.3328, 0.0036, 0.0132], ["N", 0.1663, 0.171, 0.0126], ["N", 0.3321, 0.5038, 0.0141], ["N", 0.5002, 0.8382, 0.0139], ["N", 0.5005, 0.3374, 0.0139], ["N", 0.6679, 0.6712, 0.0127], ["N", 0.8331, 0.0052, 0.0136], ["N", 0.6657, 0.1709, 0.0128], ["N", 0.8309, 0.5031, 0.0129], ["N", 0.9988, 0.837, 0.0139], ["N", 0.9973, 0.337, 0.0134], ["Ga", 0.1659, 0.667, 0.0555], ["Ga", 0.3335, 0.0005, 0.0553], ["Ga", 0.1666, 0.1672, 0.0551], ["Ga", 0.3331, 0.5001, 0.0558], ["Ga", 0.5006, 0.8345, 0.0556], ["Ga", 0.5004, 0.3337, 0.0556], ["Ga", 0.6674, 0.6675, 0.055], ["Ga", 0.8334, 0.0009, 0.0554], ["Ga", 0.6668, 0.1674, 0.0551], ["Ga", 0.8328, 0.5005, 0.055], ["Ga", 0.9995, 0.8335, 0.0555], ["Ga", 0.9995, 0.3337, 0.0553], ["N", 0.0, 0.5, 0.0694], ["N", 0.1667, 0.8333, 0.0694], ["N", 0.0, 0.0, 0.0694], ["N", 0.1667, 0.3333, 0.0694], ["N", 0.3333, 0.6667, 0.0694], ["N", 0.3333, 0.1667, 0.0694], ["N", 0.5, 0.5, 0.0694], ["N", 0.6667, 0.8333, 0.0694], ["N", 0.5, 0.0, 0.0694], ["N", 0.6667, 0.3333, 0.0694], ["N", 0.8333, 0.6667, 0.0694], ["N", 0.8333, 0.1667, 0.0694], ["Ga", 0.0, 0.5, 0.1114], ["Ga", 0.1667, 0.8333, 0.1114], ["Ga", 0.0, 0.0, 0.1114], ["Ga", 0.1667, 0.3333, 0.1114], ["Ga", 0.3333, 0.6667, 0.1114], ["Ga", 0.3333, 0.1667, 0.1114], ["Ga", 0.5, 0.5, 0.1114], ["Ga", 0.6667, 0.8333, 0.1114], ["Ga", 0.5, 0.0, 0.1114], ["Ga", 0.6667, 0.3333, 0.1114], ["Ga", 0.8333, 0.6667, 0.1114], ["Ga", 0.8333, 0.1667, 0.1114], ["N", 0.1667, 0.6667, 0.1252], ["N", 0.3333, 1.0, 0.1252], ["N", 0.1667, 0.1667, 0.1252], ["N", 0.3333, 0.5, 0.1252], ["N", 0.5, 0.8333, 0.1252], ["N", 0.5, 0.3333, 0.1252], ["N", 0.6667, 0.6667, 0.1252], ["N", 0.8333, 1.0, 0.1252], ["N", 0.6667, 0.1667, 0.1252], ["N", 0.8333, 0.5, 0.1252], ["N", 0.0, 0.8333, 0.1252], ["N", 1.0, 0.3333, 0.1252], ["Ga", 0.1667, 0.6667, 0.1671], ["Ga", 0.3333, 1.0, 0.1671], ["Ga", 0.1667, 0.1667, 0.1671], ["Ga", 0.3333, 0.5, 0.1671], ["Ga", 0.5, 0.8333, 0.1671], ["Ga", 0.5, 0.3333, 0.1671], ["Ga", 0.6667, 0.6667, 0.1671], ["Ga", 0.8333, 1.0, 0.1671], ["Ga", 0.6667, 0.1667, 0.1671], ["Ga", 0.8333, 0.5, 0.1671], ["Ga", 0.0, 0.8333, 0.1671], ["Ga", 1.0, 0.3333, 0.1671], ["N", 0.0, 0.5, 0.1809], ["N", 0.1667, 0.8333, 0.1809], ["N", 0.0, 0.0, 0.1809], ["N", 0.1667, 0.3333, 0.1809], ["N", 0.3333, 0.6667, 0.1809], ["N", 0.3333, 0.1667, 0.1809], ["N", 0.5, 0.5, 0.1809], ["N", 0.6667, 0.8333, 0.1809], ["N", 0.5, 0.0, 0.1809], ["N", 0.6667, 0.3333, 0.1809], ["N", 0.8333, 0.6667, 0.1809], ["N", 0.8333, 0.1667, 0.1809], ["Ga", 0.0, 0.5, 0.2229], ["Ga", 0.1667, 0.8333, 0.2229], ["Ga", 0.0, 0.0, 0.2229], ["Ga", 0.1667, 0.3333, 0.2229], ["Ga", 0.3333, 0.6667, 0.2229], ["Ga", 0.3333, 0.1667, 0.2229], ["Ga", 0.5, 0.5, 0.2229], ["Ga", 0.6667, 0.8333, 0.2229], ["Ga", 0.5, 0.0, 0.2229], ["Ga", 0.6667, 0.3333, 0.2229], ["Ga", 0.8333, 0.6667, 0.2229], ["Ga", 0.8333, 0.1667, 0.2229], ["N", 0.1667, 0.6667, 0.2366], ["N", 0.3333, 1.0, 0.2366], ["N", 0.1667, 0.1667, 0.2366], ["N", 0.3333, 0.5, 0.2366], ["N", 0.5, 0.8333, 0.2366], ["N", 0.5, 0.3333, 0.2366], ["N", 0.6667, 0.6667, 0.2366], ["N", 0.8333, 1.0, 0.2366], ["N", 0.6667, 0.1667, 0.2366], ["N", 0.8333, 0.5, 0.2366], ["N", 0.0, 0.8333, 0.2366], ["N", 1.0, 0.3333, 0.2366], ["H", 0.3333, 1.0, 0.2585], ["H", 0.1667, 0.1667, 0.2585], ["H", 0.3333, 0.5, 0.2585], ["H", 0.5, 0.8333, 0.2585], ["H", 0.6667, 0.6667, 0.2585], ["H", 0.6667, 0.1667, 0.2585], ["H", 0.8333, 0.5, 0.2585], ["H", 0.0, 0.8333, 0.2585], ["H", 1.0, 0.3333, 0.2585], ["O", 0.1644, 0.8409, 0.6428], ["Ti", 0.1669, 0.4896, 0.6647], ["O", 0.3775, 0.5802, 0.8508], ["O", 0.9361, 0.9071, 0.7564], ["O", 0.3334, 0.6824, 0.9614], ["O", 0.8304, 0.6002, 0.8519], ["Sc", 0.1585, 0.9922, 0.668], ["O", 0.8584, 0.6778, 0.9589], ["O", 0.6676, 0.9999, 0.9125], ["O", 0.6641, 0.8594, 0.9604], ["Sc", 0.2207, 0.9034, 0.819], ["O", 0.1745, 0.0183, 0.9109], ["Sc", 0.0262, 0.6434, 0.8589], ["O", 0.1269, 0.6755, 0.7496], ["O", 0.8741, 0.6409, 0.7591], ["Sc", 0.8355, 0.316, 0.6695], ["Sc", 0.0583, 0.8156, 0.7435], ["O", 0.6896, 0.847, 0.6409], ["Sc", 0.9994, 0.3454, 0.9328], ["Sc", 0.7861, 0.6788, 0.8863], ["Sc", 0.5035, 0.8396, 0.9368], ["O", 0.7666, 0.3968, 0.8052], ["O", 0.4698, 0.3032, 0.7966], ["O", 0.3329, 0.0028, 0.6905], ["O", 0.9697, 0.6757, 0.906], ["O", 0.0021, 0.4666, 0.6428], ["O", 0.6841, 0.85, 0.7858], ["O", 0.2989, 0.4574, 0.6891], ["O", 0.6243, 0.5966, 0.8025], ["Sc", 0.3246, 0.2319, 0.8293], ["O", 0.3464, 0.3671, 0.9112], ["O", 0.1627, 0.8464, 0.9595], ["O", 0.3296, 0.1597, 0.6429], ["O", 0.1739, 0.5302, 0.9153], ["Ti", 0.7516, 0.0258, 0.7987], ["O", 0.4874, 0.1414, 0.9089], ["Sc", 0.1662, 0.679, 0.9387], ["Sc", 0.092, 0.0823, 0.7793], ["Sc", 0.4717, 0.5092, 0.8789], ["O", 0.5965, 0.5593, 0.7446], ["O", 0.357, 0.1803, 0.9602], ["O", 0.3974, 0.6245, 0.7919], ["Sc", 0.0557, 0.3293, 0.7734], ["O", 0.4572, 0.6702, 0.9086], ["Sc", 0.2557, 0.6872, 0.7813], ["O", 0.8468, 0.8668, 0.9068], ["O", 0.9965, 0.1811, 0.9127], ["O", 0.5082, 0.4853, 0.6404], ["Sc", 0.3077, 0.6789, 0.8803], ["Sc", 0.5151, 0.1496, 0.6676], ["O", 0.1803, 0.6374, 0.6894], ["Sc", 0.6319, 0.4276, 0.721], ["Sc", 0.6655, 0.8927, 0.8759], ["Sc", 0.9981, 0.8534, 0.9333], ["O", 0.04, 0.8761, 0.7035], ["O", 0.4887, 0.3043, 0.6922], ["Sc", 0.4954, 0.3512, 0.9361], ["O", 0.7114, 0.9693, 0.836], ["Sc", 0.1653, 0.1904, 0.8974], ["O", 0.2029, 0.2773, 0.8579], ["O", 0.6439, 0.7052, 0.8627], ["Sc", 0.3029, 0.8139, 0.6656], ["Sc", 0.4314, 0.454, 0.7762], ["O", 0.9778, 0.9847, 0.9605], ["Sc", 0.5565, 0.719, 0.8199], ["Sc", 0.3269, 0.0157, 0.9364], ["Sc", 0.195, 0.435, 0.8338], ["Sc", 0.8394, 0.01, 0.9362], ["Sc", 0.3612, 0.3473, 0.6628], ["O", 0.1576, 0.0424, 0.8151], ["O", 0.8322, 0.1768, 0.9588], ["O", 0.0603, 0.192, 0.7431], ["Ti", 0.8334, 0.9966, 0.6564], ["O", 0.4781, 0.8656, 0.8658], ["O", 0.8125, 0.4261, 0.7091], ["O", 0.1588, 0.3644, 0.9607], ["O", 0.9134, 0.3686, 0.7547], ["Ti", 0.2126, 0.342, 0.72], ["O", 0.6726, 0.1626, 0.694], ["Sc", 0.8245, 0.5097, 0.934], ["O", 0.4771, 0.4879, 0.9613], ["O", 0.1875, 0.1626, 0.6966], ["O", 0.4709, 0.9776, 0.6429], ["O", 0.6529, 0.5105, 0.9093], ["O", 0.1904, 0.4667, 0.7427], ["O", 0.231, 0.3213, 0.798], ["O", 0.8391, 0.1569, 0.6421], ["O", 0.1923, 0.3566, 0.6408], ["O", 0.4072, 0.0877, 0.8357], ["O", 0.6767, 0.3024, 0.6431], ["O", 0.9962, 0.997, 0.6426], ["Sc", 0.3456, 0.1483, 0.7224], ["O", 0.359, 0.9064, 0.7899], ["Sc", 0.3282, 0.5089, 0.9388], ["Sc", 0.9899, 0.0192, 0.7178], ["O", 0.4949, 0.3848, 0.8528], ["O", 0.8285, 0.3438, 0.9152], ["O", 0.5535, 0.2347, 0.7442], ["O", 0.6651, 0.107, 0.7776], ["O", 0.1222, 0.5365, 0.8591], ["Sc", 0.7462, 0.7138, 0.767], ["Sc", 0.4995, 0.1298, 0.7887], ["Sc", 0.9344, 0.5296, 0.7849], ["O", 0.2127, 0.8253, 0.8601], ["O", 0.3015, 0.6559, 0.6416], ["O", 0.1046, 0.4929, 0.7996], ["O", 0.0706, 0.7146, 0.8069], ["O", 0.834, 0.9945, 0.6943], ["O", 0.938, 0.134, 0.7944], ["Sc", 0.6612, 0.4622, 0.8259], ["O", 0.9947, 0.513, 0.9591], ["O", 0.3471, 0.3291, 0.7399], ["Sc", 0.727, 0.225, 0.7349], ["O", 0.0234, 0.3613, 0.6919], ["Sc", 0.4014, 0.9913, 0.8737], ["Sc", 0.6655, 0.175, 0.9317], ["Sc", 0.0388, 0.5106, 0.7209], ["O", 0.2114, 0.0252, 0.7534], ["O", 0.323, 0.8356, 0.9139], ["O", 0.6609, 0.3425, 0.9581], ["O", 0.4991, 0.0074, 0.9591]]}, "definitions": "The barrier for holes is the channel's valence edge less the insulator's, and that for electrons is the insulator's conduction edge less the channel's. By our own rule, the glass's valence edge passes over one filled level for every 20 anions, which in oxides usually puts it 0.2 to 0.7 eV under the highest, and with nitrogen can put it further. Its conduction edge passes over up to as many empty levels that are spread over fewer than ten atoms.", "run_times": ["r²SCAN and HSE06 on the channel's crystal (4 atoms): 11 s on 16 vCPUs (Intel Xeon).", "melt, quench and vibrations of the glass with PET-MAD, 6 runs (107 atoms): 843 to 2,579 s each on 4 vCPUs (AMD EPYC, Intel Xeon).", "r²SCAN relaxation of the glass in the DFT code, 6 runs (107 atoms): 112 to 382 s each on 16 vCPUs (AMD EPYC, Intel Xeon).", "levels of the glass in the DFT code, once with HSE06 and twice with dielectric-dependent PBE0, 6 runs (107 atoms): 259 to 452 s each on 16 vCPUs (AMD EPYC, Intel Xeon).", "melt and quench of the insulator on the channel with PET-MAD, 10 runs (289 atoms): 601 to 1,512 s each on 16 vCPUs (AMD EPYC, Intel Xeon).", "r²SCAN relaxation of the stack in the DFT code, 10 runs (379 atoms): 376 to 1,057 s each on 16 vCPUs (AMD EPYC, Intel Xeon)."]}